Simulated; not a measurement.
{"formula": "VMnFe", "space_group": "P3m1", "property": "orbital make-up of the electronic states", "method": {"name": "r²SCAN, with Löwdin's projections of the states", "program": "our DFT code", "known_error": "In our tests on 61 crystals, our DFT code and VASP agreed within 0.05 eV on a centre and 1 point on a share nine times in ten, but another choice of orbitals often changes a share by 10 to 60% of itself, and typically moves a centre by 0.1 eV, or by 0.3 for an early metal's d and 0.7 for a metal's p."}, "notes": ["Our DFT code projects the states on free atoms' orbitals, made orthogonal by Löwdin's method, and our own script averages over energy, so counts and shares are approximate.", "A shell's centre is the mean energy of the middle 80% of its filled states, over all its element's atoms, and its marks are the means around their 10% and 90% points. Its count includes its share of the bonds, so a formally empty shell has one too.", "Energies are from the Fermi level, and states are counted down to −12 eV, or −17 for V 3d. A shell may have gaps between its marks, so its centre is a mean and needn't be a level. Weight in a distant band can pull a mark far out, and the centre too.", "Densities of states are of both spins, and are converged to about 5%, except beside narrow peaks and in dips. Those at the Fermi level are averaged over about 0.1 eV, so beside a steep edge they take in its tail.", "The rest of the states lies in shells that aren't named, such as most elements' outer s, or in no orbital, as between the atoms. Most metals' empty p shells aren't projected on, so their neighbours' counts and shares take in part of that weight.", "The remaining notes are on the crystal's structure and ground state.", "r²SCAN puts the magnetic metals Cr, Fe and Co too low in energy beside many of their compounds, so one that has been made can seem unstable, most of all where that element is among its competing phases.", "r²SCAN can give a metal moments that are too large, or that the real one lacks, and can choose the wrong order.", "r²SCAN's large moments on V made several metals' volumes over 5% too large in our tests."], "values": {"filled_shells": {"V 3d": {"electrons_per_atom": 3.9, "centre_eV": -2.19, "lower_mark_eV": -3.9, "upper_mark_eV": -0.8}, "Mn 3d": {"electrons_per_atom": 5.9, "centre_eV": -2.25, "lower_mark_eV": -3.9, "upper_mark_eV": -0.8}, "Fe 3d": {"electrons_per_atom": 6.8, "centre_eV": -2.48, "lower_mark_eV": -4.2, "upper_mark_eV": -0.7}}, "states_at_the_fermi_level_per_eV_per_atom": 0.41, "mean_states_per_eV_per_atom_in_ranges_from_the_fermi_level": {"−1.5 to 0 eV": 1.18, "−0.3 to 0 eV": 0.69, "0 to 0.3 eV": 0.43, "0 to 1.5 eV": 0.79}, "shares_at_the_fermi_level_percent": {"Fe 3d": 27, "V 3d": 26, "Mn 3d": 23, "the rest": 23}, "states_at_the_fermi_level_per_eV_per_atom_of_its_element": {"V 3d": 0.32, "Mn 3d": 0.28, "Fe 3d": 0.34}}, "structure": {"cell": {"a": 4.131, "c": 5.072}, "sites": [["V", "1a", 0, 0, 0], ["V", "1b", "1/3", "2/3", 0.3561], ["Mn", "1a", 0, 0, 0.507], ["Mn", "1c", "2/3", "1/3", 0.1838], ["Fe", "1b", "1/3", "2/3", 0.8441], ["Fe", "1c", "2/3", "1/3", 0.6854]], "relaxed_in": "r²SCAN", "starting_structure": "a calculated one from the Alexandria database"}, "ground_state": {"method": "r²SCAN", "program": "our DFT code", "energy_above_hull_meV_per_atom": 42, "magnetic_order": "ferrimagnetic"}, "notes_on_the_results": {"notes": ["Within 1.5 eV of the Fermi level the density of states, per eV and atom and averaged over about 0.1 eV, is highest (1.96) at the lower end of that range. Within 1.5 eV of the Fermi level it is lowest (0.40) at +0.05 eV."]}, "run_times": {"this_property": ["Our DFT code, r²SCAN single point with density of states (6 atoms, 700 k-points, 4,212-point k-mesh for the density of states, spin-polarised): 48 s on 16 vCPUs (AMD EPYC)."]}}